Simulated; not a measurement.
{"material": "amorphous SiO₂/largely crystalline HfO₂ with an oxide layer of 50% Ce and 50% Zr", "family": "dipole layers between amorphous silica and largely crystalline hafnia", "design": {"dopant": "Ce", "codopant": "Zr", "share": 50}, "added_cations_1e14_per_cm2": {"Ce": 3.63, "Zr": 3.63}, "method": "Learned potentials made this structure. NEP89 quenched the two films, and PET-MAD relaxed them, and then, with every mass set to 25 u, melted the middle of the stack at 5000 K, held it at 3200 K for 4.5 ps, cooled it to 1400 K in 9 ps and then to 100 K, and relaxed it. r²SCAN at 500 eV (PAW, Γ point, dipole correction) then relaxed it for up to 12 steps, towards 0.12 eV/Å. Atoms tagged 0 stayed where the potentials put them, and those tagged 2 moved as one body. The undoped stacks' and crystalline oxides' values were calculated beforehand in the DFT code, with the same PAW files. A threshold shift is the vacuum step of a blank, which is the same stack with a layer of HfO₂, less this stack's.", "check_against_measurements": "This method missed its check: for six elements, differences between mean shifts were 0.32 V off, where 0.25 was allowed and predicting no change gives 0.44. That supports a large change's direction, and not its size. The other quantities are unchecked. No measured shift was compared for Ce. No measured shift was compared for Zr.", "limits": "There is no silicon channel, gate metal or fixed charge, and the layer was put at the interface by hand. The potentials have no explicit long-range electrostatics. PET-MAD's energies favour large dipoles more than r²SCAN's do, so it probably exaggerates differences between layers. The slab's free faces can set its gap. The melt's height is fixed by an assumed volume for each oxide, which the added thickness mostly repeats.", "note": "This is one small glass. Its step scatters from glass to glass by 0.6 to 1.2 V, depending on the layer, so only the mean of many is a prediction. A state's shares are as the DFT code divides it among the atoms, and another division would give other shares.", "zero_of_the_shifts": "The blank only adds HfO₂ to HfO₂, which should shift nothing, yet its vacuum step lies 0.26 ± 0.05 V from that of the stack with no layer, for an unknown cause. So the zero of these shifts is unsure by about that much, and those from the blank were mostly more negative than the measured ones.", "threshold_shift_of_all_cells_V": {"mean": -0.404, "standard_error": 0.06, "cells": 124, "mean_from_the_stack_with_no_layer": -0.144}, "r2SCAN": {"vacuum_step_hafnia_less_silica_eV": -1.061, "slab_gap_eV": 1.264, "highest_filled_state_shares": {"Si": 0.0, "O": 0.95, "Hf": 0.05, "Zr": 0.0, "Ce": 0.0}, "lowest_empty_state_shares": {"Si": 0.0, "O": 0.02, "Hf": 0.0, "Zr": 0.0, "Ce": 0.98}, "threshold_shift_V": -0.206, "largest_force_left_eV_per_angstrom": 0.057, "dopants": {"Ce": {"effective_coordination_number": 4.19, "oxygen_bond_angstrom": 2.18, "share_of_its_oxygens_on_Si": 0.53, "share_of_its_oxygens_on_Hf": 0.47}, "Zr": {"effective_coordination_number": 5.96, "oxygen_bond_angstrom": 2.132, "share_of_its_oxygens_on_Si": 0.33, "share_of_its_oxygens_on_Hf": 0.67}}, "Si_O_Si_bridges": 39, "oxygens_on_one_Si": 18, "O_O_bonds": 0}, "structure_from_the_learned_potentials": {"cell_angstrom": [10.5, 10.5, 29.0], "elements": "Si O Si O O O O O O Si O O Si O O O Si O O O Si O O O Si O O O O O Si O Si Si Si Si Si Si O O O O O Si Si O O O Si O O Si O Si Si O O Si O Si O O O O Si O O O O O Si O O O O Hf O O O O Hf O O Hf O Hf Hf O O O O O Hf O Hf O Hf O Hf Hf Hf O Hf O Hf O Hf O Hf O O Hf O O Hf O Hf O O O O O O Hf Hf Hf Hf O O O O Hf O O O O O O O O O Hf O O O O Zr O Zr O O Ce O Ce O O O O O Zr O Ce O Ce O O O Zr", "tags": "110101100111101110000000111110101111000111001001001010011001101110010001122221121222121211112112111212122211222112112211121112211222222211112212111111111111111111111111", "positions_angstrom": [[6.654, 5.024, 10.803], [4.042, 2.579, 16.251], [9.562, 9.841, 6.368], [10.487, 7.945, 16.398], [8.583, 8.67, 5.76], [7.895, 1.838, 10.229], [2.471, 8.975, 12.997], [3.155, 3.699, 7.923], [9.185, 4.072, 5.663], [0.735, 5.826, 13.48], [2.838, 0.75, 9.57], [8.185, 5.082, 11.416], [7.496, 7.608, 9.552], [2.905, 9.26, 7.656], [4.822, 9.66, 9.351], [6.208, 3.681, 9.963], [3.215, 9.732, 9.174], [1.441, 1.63, 7.359], [7.373, 2.01, 5.843], [2.531, 6.176, 7.373], [7.741, 3.559, 6.294], [5.068, 5.57, 7.653], [2.299, 7.861, 5.432], [6.284, 1.317, 8.114], [3.23, 8.235, 11.75], [1.297, 2.853, 9.647], [8.977, 7.223, 10.114], [7.307, 2.18, 12.94], [3.996, 4.352, 19.918], [8.574, 0.166, 7.385], [9.503, 9.138, 15.951], [7.752, 3.458, 7.95], [5.668, 9.597, 10.72], [6.996, 2.539, 9.065], [7.53, 1.166, 11.681], [10.24, 1.396, 15.388], [7.122, 0.737, 6.858], [2.515, 6.272, 5.755], [0.587, 4.054, 7.378], [7.967, 7.472, 12.53], [8.663, 0.097, 12.108], [3.191, 6.68, 12.095], [2.121, 0.061, 5.455], [1.067, 1.28, 5.79], [7.253, 2.168, 14.59], [4.037, 5.784, 5.278], [10.129, 0.573, 5.455], [2.589, 8.717, 10.314], [3.575, 5.255, 8.207], [0.416, 9.106, 6.88], [6.523, 6.349, 9.875], [7.108, 8.424, 6.459], [5.619, 5.132, 12.068], [5.492, 5.781, 6.092], [1.964, 9.177, 6.33], [7.068, 8.924, 10.364], [4.822, 8.694, 11.782], [1.657, 3.068, 8.095], [7.347, 8.009, 8.018], [2.024, 1.735, 10.593], [9.953, 5.224, 14.291], [6.373, 9.893, 6.299], [10.468, 6.589, 12.191], [0.936, 0.751, 11.288], [8.941, 6.547, 11.625], [0.985, 2.749, 5.081], [1.237, 5.369, 5.207], [6.054, 0.477, 11.46], [6.233, 7.219, 5.826], [6.572, 4.59, 5.766], [0.334, 4.105, 5.778], [4.131, 3.86, 13.654], [1.909, 9.139, 18.963], [2.261, 8.234, 22.099], [0.498, 3.3, 23.914], [4.01, 7.12, 22.386], [5.756, 5.714, 21.9], [7.408, 9.711, 19.85], [0.262, 4.334, 19.777], [7.514, 0.493, 23.851], [3.893, 8.166, 18.559], [4.006, 3.304, 23.912], [0.505, 0.491, 23.857], [4.004, 1.869, 22.387], [0.406, 6.829, 20.208], [0.51, 7.117, 22.392], [9.09, 5.538, 19.803], [7.502, 3.303, 23.91], [7.457, 1.668, 20.252], [7.47, 6.936, 20.25], [5.696, 7.017, 18.332], [1.556, 6.85, 14.416], [9.253, 4.453, 23.487], [7.43, 4.362, 20.128], [5.661, 5.551, 19.768], [2.249, 0.457, 21.902], [9.228, 0.465, 19.749], [0.358, 5.149, 16.948], [5.694, 0.289, 19.705], [2.252, 4.452, 23.487], [2.462, 0.373, 19.747], [5.754, 2.985, 22.092], [0.215, 3.405, 17.903], [4.003, 5.744, 23.853], [0.5, 1.867, 22.385], [4.017, 8.552, 23.914], [7.382, 2.978, 18.644], [6.357, 0.965, 15.206], [5.755, 4.454, 23.481], [7.51, 8.553, 23.912], [5.761, 8.237, 22.09], [5.709, 5.08, 14.162], [8.994, 6.85, 18.234], [9.253, 5.713, 21.906], [2.212, 5.29, 19.774], [0.528, 1.034, 14.017], [9.263, 9.705, 23.483], [9.264, 8.235, 22.099], [4.071, 1.713, 20.228], [3.327, 0.862, 17.98], [2.348, 6.646, 18.303], [0.515, 8.55, 23.919], [7.156, 6.419, 14.904], [4.1, 2.878, 18.311], [3.23, 7.933, 14.793], [7.506, 1.869, 22.381], [5.763, 9.702, 23.482], [3.982, 6.852, 20.268], [0.605, 1.238, 20.138], [5.758, 0.46, 21.9], [7.501, 5.745, 23.859], [7.51, 7.12, 22.386], [4.007, 0.493, 23.855], [2.251, 2.981, 22.102], [9.259, 0.46, 21.896], [2.247, 5.709, 21.904], [5.13, 9.073, 14.788], [5.572, 9.52, 17.963], [5.756, 4.162, 18.176], [4.1, 9.576, 20.071], [0.504, 5.742, 23.864], [2.262, 9.702, 23.488], [2.196, 3.6, 18.384], [9.252, 2.987, 22.094], [3.302, 0.567, 14.839], [9.193, 1.902, 18.321], [3.367, 4.672, 11.777], [5.89, 1.604, 18.125], [0.54, 7.811, 18.382], [3.499, 5.295, 9.823], [9.658, 9.298, 18.805], [2.708, 2.481, 14.526], [8.788, 2.043, 15.141], [9.096, 5.794, 16.086], [2.932, 2.571, 11.628], [3.329, 8.696, 16.621], [0.738, 2.442, 16.132], [1.65, 4.603, 12.925], [7.989, 8.753, 16.475], [4.668, 0.33, 16.284], [4.41, 6.383, 14.829], [6.992, 8.503, 14.148], [6.778, 3.646, 15.064], [0.133, 9.894, 12.598], [9.311, 9.108, 14.334], [10.081, 0.088, 16.342], [8.735, 4.321, 17.906], [7.392, 8.251, 18.49]]}, "structure_after_r2SCAN": {"cell_angstrom": [10.5, 10.5, 29.0], "elements": "Si O Si O O O O O O Si O O Si O O O Si O O O Si O O O Si O O O O O Si O Si Si Si Si Si Si O O O O O Si Si O O O Si O O Si O Si Si O O Si O Si O O O O Si O O O O O Si O O O O Hf O O O O Hf O O Hf O Hf Hf O O O O O Hf O Hf O Hf O Hf Hf Hf O Hf O Hf O Hf O Hf O O Hf O O Hf O Hf O O O O O O Hf Hf Hf Hf O O O O Hf O O O O O O O O O Hf O O O O Zr O Zr O O Ce O Ce O O O O O Zr O Ce O Ce O O O Zr", "tags": "110101100111101110000000111110101111000111001001001010011001101110010001122221121222121211112112111212122211222112112211121112211222222211112212111111111111111111111111", "positions_angstrom": [[6.612, 4.971, 10.768], [3.827, 2.456, 16.013], [9.562, 9.841, 6.368], [10.189, 7.668, 16.132], [8.583, 8.67, 5.76], [7.907, 1.882, 10.191], [2.339, 8.874, 12.884], [3.155, 3.699, 7.923], [9.185, 4.072, 5.663], [0.608, 5.687, 13.297], [2.849, 0.696, 9.571], [8.183, 4.956, 11.258], [7.447, 7.564, 9.534], [2.905, 9.26, 7.656], [4.843, 9.62, 9.295], [6.116, 3.65, 9.917], [3.235, 9.69, 9.159], [1.441, 1.63, 7.359], [7.373, 2.01, 5.843], [2.531, 6.176, 7.373], [7.741, 3.559, 6.294], [5.068, 5.57, 7.653], [2.299, 7.861, 5.432], [6.284, 1.317, 8.114], [3.235, 8.188, 11.707], [1.315, 2.834, 9.648], [8.943, 7.146, 10.006], [7.245, 2.183, 12.86], [3.728, 4.19, 19.656], [8.574, 0.166, 7.385], [9.289, 8.938, 15.73], [7.752, 3.458, 7.95], [5.664, 9.594, 10.67], [6.969, 2.546, 9.041], [7.507, 1.179, 11.606], [10.143, 1.15, 15.259], [7.122, 0.737, 6.858], [2.515, 6.272, 5.755], [0.587, 4.054, 7.378], [7.915, 7.307, 12.395], [8.609, 0.077, 12.006], [3.319, 6.656, 12.184], [2.121, 0.061, 5.455], [1.067, 1.28, 5.79], [7.171, 2.047, 14.499], [4.037, 5.784, 5.278], [10.129, 0.573, 5.455], [2.626, 8.616, 10.251], [3.575, 5.255, 8.207], [0.416, 9.106, 6.88], [6.455, 6.323, 9.876], [7.108, 8.424, 6.459], [5.627, 5.059, 12.07], [5.492, 5.781, 6.092], [1.964, 9.177, 6.33], [7.053, 8.875, 10.38], [4.801, 8.741, 11.764], [1.657, 3.068, 8.095], [7.347, 8.009, 8.018], [1.997, 1.666, 10.567], [9.794, 5.027, 13.976], [6.373, 9.893, 6.299], [10.451, 6.529, 12.008], [0.884, 0.682, 11.209], [8.913, 6.421, 11.488], [0.985, 2.749, 5.081], [1.237, 5.369, 5.207], [6.033, 0.497, 11.362], [6.233, 7.219, 5.826], [6.572, 4.59, 5.766], [0.334, 4.105, 5.778], [4.045, 3.766, 13.537], [1.603, 8.975, 18.673], [1.949, 8.066, 21.801], [0.186, 3.132, 23.616], [3.698, 6.952, 22.088], [5.444, 5.546, 21.602], [7.107, 9.524, 19.576], [-0.023, 4.151, 19.543], [7.202, 0.326, 23.553], [3.606, 7.99, 18.295], [3.694, 3.136, 23.615], [0.193, 0.324, 23.559], [3.692, 1.701, 22.09], [0.099, 6.649, 19.917], [0.198, 6.949, 22.095], [8.794, 5.349, 19.519], [7.19, 3.135, 23.612], [7.146, 1.488, 19.953], [7.179, 6.761, 19.952], [5.416, 6.85, 18.047], [1.401, 6.675, 14.28], [8.941, 4.285, 23.19], [7.133, 4.177, 19.843], [5.381, 5.385, 19.48], [1.937, 0.289, 21.605], [8.911, 0.26, 19.462], [0.126, 4.827, 16.674], [5.395, 0.108, 19.438], [1.94, 4.284, 23.19], [2.156, 0.206, 19.437], [5.442, 2.817, 21.795], [-0.057, 3.132, 17.742], [3.691, 5.576, 23.556], [0.188, 1.699, 22.088], [3.705, 8.384, 23.616], [7.09, 2.797, 18.354], [6.203, 0.86, 15.015], [5.443, 4.286, 23.184], [7.198, 8.385, 23.614], [5.449, 8.069, 21.793], [5.592, 4.921, 14.167], [8.695, 6.63, 17.929], [8.941, 5.545, 21.609], [1.929, 5.11, 19.505], [0.424, 0.819, 13.878], [8.951, 9.537, 23.186], [8.952, 8.067, 21.801], [3.775, 1.541, 19.934], [3.057, 0.694, 17.686], [2.048, 6.459, 18.026], [0.203, 8.382, 23.622], [7.017, 6.325, 14.714], [3.816, 2.725, 18.074], [3.102, 7.684, 14.627], [7.194, 1.701, 22.084], [5.451, 9.534, 23.185], [3.679, 6.679, 19.974], [0.294, 1.092, 19.794], [5.446, 0.292, 21.602], [7.189, 5.578, 23.562], [7.198, 6.952, 22.089], [3.695, 0.326, 23.558], [1.939, 2.813, 21.804], [8.947, 0.292, 21.598], [1.935, 5.541, 21.606], [4.983, 8.881, 14.644], [5.293, 9.347, 17.698], [5.476, 3.996, 17.896], [3.79, 9.41, 19.787], [0.192, 5.574, 23.567], [1.95, 9.535, 23.19], [1.919, 3.402, 18.183], [8.94, 2.819, 21.796], [3.214, 0.436, 14.567], [8.865, 1.656, 18.014], [3.354, 4.607, 11.724], [5.596, 1.414, 17.835], [0.262, 7.62, 18.118], [3.481, 5.318, 9.817], [9.336, 9.08, 18.538], [2.562, 2.319, 14.296], [8.693, 1.807, 15.018], [8.885, 5.486, 15.825], [2.904, 2.458, 11.636], [3.048, 8.528, 16.383], [0.622, 2.182, 16.015], [1.579, 4.529, 12.705], [7.743, 8.689, 16.214], [4.501, 0.194, 16.092], [4.277, 6.148, 14.901], [6.829, 8.399, 13.917], [6.772, 3.532, 15.066], [0.044, 9.739, 12.434], [9.149, 8.994, 14.113], [10.0, -0.185, 16.17], [8.501, 4.096, 17.682], [7.124, 8.072, 18.206]]}, "run_times": ["melt and quench of 2 cells with the learned potential PET-MAD, 64 runs (168 atoms): 3,961 to 6,236 s each on 4 vCPUs (AMD EPYC, Intel Xeon).", "r²SCAN relaxation, 126 runs (168 atoms): 419 to 7,261 s each on 16 vCPUs (AMD EPYC, Intel Xeon).", "HSE06 single point, 4 runs (168 atoms): 572 to 2,660 s each on 16 vCPUs (AMD EPYC, Intel Xeon).", "r²SCAN relaxation, with no result as it passed its time limit: 21,604 s on 16 vCPUs (AMD EPYC)."]}